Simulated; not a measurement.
{"formula": "Fe2Rh3Ir3", "space_group": "Pmmm", "property": "magnetocrystalline anisotropy and orbital moments", "method": {"name": "r²SCAN with spin–orbit coupling, in the projected form, by second variation, summed by tetrahedra", "program": "dft", "known_error": "On 20 ferromagnetic metals in our tests, given their measured structures and orders, it had the measured easy direction for 16 and the anisotropy constant within a factor of two for 10, but another order can reverse its sign. r²SCAN has no unique form for spins that can tilt. On 60 random magnets with small cells, in the DFT code but with smearing, older PAW data and coarser k-meshes, the spin–orbit part in its multicollinear form, which we trust less, differed from the projected form's by a median of 21%, and had the other sign for 6. In the projected form, second variation came within 10% of self-consistent runs for 56 of the 58 of those that had both."}, "notes": ["In the calculated order, spins are opposed in half of the Fe–Fe pairs at 3.79 Å and in 2/3 at 5.36 Å. The real crystal's pattern can be another.", "With so heavy an element, second variation can be a third off a self-consistent result.", "The anisotropy is for 0 K, and includes the dipolar energy. We haven't tested the orbital moments against measurements.", "An element's sites are numbered as they come in the structure.", "The remaining notes are on the crystal's structure and ground state.", "r²SCAN puts the magnetic metals Cr, Fe and Co too low in energy beside many of their compounds, so one that has been made can seem unstable, most of all where that element is among its competing phases.", "r²SCAN can give a metal moments that are too large, or that the real one lacks, and can choose the wrong order."], "structure": {"cell": {"a": 3.782, "b": 3.797, "c": 7.576}, "sites": [["Fe", "2q", 0, 0, 0.2496], ["Rh", "1e", 0, 0.5, 0], ["Rh", "2t", 0.5, 0.5, 0.2493], ["Ir", "1b", 0.5, 0, 0], ["Ir", "1d", 0.5, 0, 0.5], ["Ir", "1g", 0, 0.5, 0.5]], "relaxed_in": "r²SCAN", "starting_structure": "a calculated one from the Alexandria database"}, "values": {"anisotropy_constant_MJ_per_m3": 2.53, "anisotropy_energy_meV_per_magnetic_atom": 0.86, "easy_axis": "c", "hard_axis": "b", "direction_is_clear_of_the_k_point_error": true, "orbital_moments_μB": {"spins along c": {"Fe": 0.073, "Ir2": -0.004}, "spins along a": {"Fe": 0.076, "Ir2": -0.023}}}, "ground_state": {"method": "r²SCAN", "program": "dft", "energy_above_hull_meV_per_atom": 31, "magnetic_order": "antiferromagnetic"}, "notes_on_the_results": {"notes": ["Spin–orbit coupling is added to the collinear state by second variation. In r²SCAN the spin moments within atomic spheres are Fe ±3.29, Ir2 ±0.09 μB.", "The easiest direction is c. Spins along a cost 0.86 meV per magnetic atom more, and along b, the hardest, 2.14. The barrier between the first two is K = 2.53 MJ/m³, to within about 0.11 from the k-points and how they are summed.", "In meV per magnetic atom, the energy along a less that along c is made of +0.88 from spin–orbit coupling in second variation with smearing, +0.00 from removing the smearing and −0.02 from the dipolar fields between the atoms (without a sample's shape). Half the change in each element's spin–orbit energy is Fe −0.06, Rh −0.08, Ir +0.98. That splits what two elements cause together equally between them, and would add up to the first part if second order were exact.", "Orbital moments are means over a site's atoms, projected on orthogonalised (Löwdin) atomic orbitals, in second variation, and positive where parallel to the atom's spin.", "The dipolar part is summed over the spin density of the run without spin–orbit coupling. It leaves out each atom's field on itself, taking an atom to be all the points that lie nearest to it.", "In its projected form, r²SCAN sees the spin density only along the direction that is being tested, so a tilt of the spins away from that direction has no exchange field.", "The finest k-mesh has 6,750 points. The directions' energies are summed on it by tetrahedra, which have no smearing but converge more slowly with the k-mesh. The density, the spin and orbital moments and the elements' shares have a Gaussian smearing of 0.1 eV. The PAW data and the cutoff, of 627 eV, are the defaults of the DFT code."]}, "run_times": {"this_property": ["r²SCAN single point (16 atoms, 250 k-points, spin-polarised): 2.8 min on 8 vCPUs (Intel Xeon).", "NumPy and SciPy, dipolar sum over the spin density: 14 s on 8 vCPUs (Intel Xeon).", "r²SCAN single point with force-theorem magnetic anisotropy, continued from the converged state, 2 runs (16 atoms, 250 k-points, spin-polarised): 24 min (2,000-point k-mesh for the non-self-consistent bands) and 40 min (6,750-point k-mesh for the non-self-consistent bands) on 8 vCPUs (Intel Xeon).", "Together these used 8.8 vCPU-hours."]}}